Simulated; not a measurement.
{"formula": "SrCaAg2", "space_group": "P4/mmm", "property": "electric field gradients and quadrupole couplings", "method": {"name": "r²SCAN", "program": "dft", "known_error": "In our tests on 74 crystals, 83 quadrupole couplings of various elements lay typically 10% from the measured ones, and within 25% four times in five, though small ones can be far off."}, "notes": ["The gradients are for atoms at rest. Vzz is the tensor's principal value of largest size. A coupling is the size of eQVzz/h, for the isotope's tabulated quadrupole moment Q (Stone, IAEA, INDC(NDS)-0833, 2021)."], "caution": "Some of these results are doubtful; see the notes after them.", "structure": {"cell": {"a": 5.373, "c": 3.785}, "sites": [["Sr", "1a", 0, 0, 0], ["Ca", "1c", 0.5, 0.5, 0], ["Ag", "2e", 0, 0.5, 0.5]], "relaxed_in": "r²SCAN", "starting_structure": "a calculated one from the Alexandria database"}, "values": {"sites": {"Sr": {"Vzz_1e21_V_per_m2": 1.78, "asymmetry": 0.0, "isotope": "87Sr", "quadrupole_coupling_size_MHz": 13.1, "highest_NQR_line_MHz": 2.18}, "Ca": {"Vzz_1e21_V_per_m2": -0.51, "asymmetry": 0.0, "Vzz_axis": "along c", "isotope": "43Ca", "quadrupole_coupling_size_MHz": 0.503, "highest_NQR_line_MHz": 0.108}, "Ag": {"Vzz_1e21_V_per_m2": -2.88, "asymmetry": 1.0}}}, "ground_state": {"method": "r²SCAN", "program": "dft", "energy_above_hull_meV_per_atom": 62, "magnetic_order": "none"}, "notes_on_the_results": {"notes": ["At Sr and Ag, a coarser mesh of k-points may change the gradient by up to a quarter, or by 0.04 × 10²¹ V/m² where it is small.", "Where the asymmetry is near 1, Vzz's sign and axis say little.", "The remaining notes are on the crystal's structure and ground state.", "Another structure of this formula, one from Alexandria in space group Amm2, lies 49 meV per atom below the crystal."]}, "run_times": {"this_property": ["r²SCAN single point with electric field gradients (4 atoms, 9,000 k-points): 22 s on 16 vCPUs (Intel Xeon).", "r²SCAN single point with electric field gradients (4 atoms, 3,564 k-points): 32 s on 4 vCPUs (Intel Xeon).", "Together these used 8.0 vCPU-minutes."]}}